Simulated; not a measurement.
{"molecule": "TeO", "what": "The cross section and rate for the ionisation of tellurium monoxide by electrons, with its polarisability, in the gas", "formula": "OTe", "about": "Each species is calculated as one molecule in vacuum, in its lowest form found. Molecules are chosen to fill series, and some have never been made.", "series": ["The ions of MO, in the gas", "The ions of TeOₙ, in the gas", "The ions of TeOFₙ, in the gas", "The ions of TeOClₙ, in the gas", "The ions of TeOBrₙ, in the gas", "The ions of TeO(OH)ₙ, in the gas"], "method": {"structure": "The lowest form found of the neutral, a triplet, from starts that the learned potential OrbMol-v2 proposed. It was relaxed in ωB97X-D3(BJ), in PySCF.", "cross_section": "The binary-encounter-Bethe (BEB) model of Kim and Rudd (Phys. Rev. A 50, 3954), a formula with no fitted constant, on the binding and kinetic energies of Hartree–Fock orbitals from PySCF 2.15.1. Those are in def2-TZVP. The level with the largest share (92%) of the orbital that ωB97X-D3(BJ)'s ion lacks is moved to ωB97M-V's vertical ionisation energy, as is any that lies above that, and the others keep Hartree–Fock's energies, which are often too deep. The rates depend strongly on those levels, so they're rougher than the peak. It's the total over all the ions that a collision gives, but leaves out excitation followed by autoionisation. Orbitals of like energies are listed together. Atoms beyond Ne have that basis uncontracted, and SBKJC core potentials, after Huo and Kim (Chem. Phys. Lett. 319, 576). Ionisation from those cores is left out.", "on_G₀W₀'s_levels": "The same sum, on ωB97X-D3(BJ)'s orbitals in that basis, with their binding energies from PySCF's G₀W₀ (density-fitted, by analytic continuation), and with no level moved. Each estimates a band of the photoelectron spectrum, without spin–orbit coupling, though beyond about 20 eV a real band often breaks up into satellites. Levels that DFT puts deeper than 40 eV only keep DFT's energies, and are marked so. A level's make-up is Löwdin's, in the free atoms' orbitals. Each spin has levels of its own, which only roughly stand for the ion's multiplets.", "dipole_and_polarisability": "ωB97M-V without its VV10 term, in PySCF, with all electrons in x2c-TZVPPall and diffuse functions. The polarisability is the electronic part alone, from the dipole in small static fields."}, "checks_against_measurements": ["On 13 measured peak cross sections of main-group molecules (etchants, CO2 and halides of Si, Ga, Ge and Sn), BEB on Hartree–Fock's levels is off by a mean of 1.54 Å² (20.6%), and it misses the limits that were set beforehand (20% in values, 50% in their differences, and 85% of those with the right sign). Its mean signed error is -9.8%, and its largest is 3.71 Å². Its differences between related molecules are 38% off, and 10 of the 11 that are clearly not zero have the right sign. On those 13, BEB on G₀W₀'s levels is off by 22.7%, and misses the limits too. On 7 more (alcohols, oxides of nitrogen and C2H2), which are too few to judge, the two are off by 12.5% and 20.6%, or 16.1% and 19.5% with a rough value for SiMe4.", "The rates, and the cross sections away from the peak, aren't checked.", "On 240 measured photoelectron bands up to 20 eV, of 50 small closed-shell molecules with no metal (matched in order), G₀W₀ is off by a mean of 0.24 eV (1.6%) and at most 1.0 eV, which passes the limit of 3% that was set beforehand. On 58 measured first bands of closed shells, many with heavy atoms, G₀W₀ is off by a mean of 0.15 eV (1.3%) and at most 0.5 eV, which passes the limit of 3% that was set beforehand. Radicals' aren't checked.", "On 16 measured polarisabilities (of hydrides, halides, three metallocenes and OsO4), ωB97M-V is off by a mean of 0.31 Å³ (3.6%), which passes the limit of 6% that was set beforehand, as do its trends. It had no case like this one, so this counts as unchecked."], "vertical_ionisation_energy_eV": {"ωB97M-V": 9.35, "PBE0-D3(BJ)": 9.44, "r²SCAN-D4": 9.42, "B2GP-PLYP-D3(BJ)": 9.05, "CCSD(T)": 9.07}, "Hartree–Fock_orbitals_[binding_eV,kinetic_eV,electrons]": [[10.2, 20.7, 2, "moved to the ionisation energy"], [11.0, 37.3, 2], [12.9, 39.5, 1], [14.5, 48.5, 1], [15.7, 57.1, 2], [19.4, 27.4, 1], [22.7, 21.4, 1], [33.0, 66.1, 1], [36.1, 75.3, 1], [559.8, 794.7, 2]], "BEB_cross_section_Å²": {"10 eV": 0.127, "12 eV": 0.623, "15 eV": 1.51, "20 eV": 2.88, "30 eV": 4.65, "50 eV": 5.91, "70 eV": 6.08, "100 eV": 5.8, "200 eV": 4.5, "500 eV": 2.6, "1000 eV": 1.57}, "its_peak": {"eV": 67, "Å²": 6.09}, "BEB_rate_coefficient_for_Maxwellian_electrons_m³_per_s": {"kT = 2 eV": {"value": 2.9e-16, "with_the_methods'_highest_and_lowest_ionisation_energies": [2.8e-16, 3.4e-16]}, "kT = 3 eV": {"value": 2e-15, "with_the_methods'_highest_and_lowest_ionisation_energies": [1.9e-15, 2.2e-15]}, "kT = 5 eV": {"value": 1.1e-14, "with_the_methods'_highest_and_lowest_ionisation_energies": [1.1e-14, 1.2e-14]}, "kT = 10 eV": {"value": 4.9e-14, "with_the_methods'_highest_and_lowest_ionisation_energies": [4.9e-14, 5.2e-14]}}, "on_G₀W₀'s_levels": {"G₀W₀_levels_[binding_eV,kinetic_eV,electrons,make-up]": [[9.4, 28.0, 2, "74% Te 5p, 24% O 2p"], [11.2, 40.0, 2, "66% O 2p, 33% Te 5p"], [12.3, 46.0, 1, "61% O 2p, 23% Te 5p"], [13.0, 49.0, 3, "72% O 2p, 24% Te 5p"], [18.2, 26.5, 1, "70% Te 5s"], [19.7, 23.9, 1, "75% Te 5s"], [28.0, 66.9, 1, "75% O 2s"], [29.6, 70.9, 1, "77% O 2s"], [523.2, 794.0, 2, "100% O 1s", "DFT's"]], "BEB_cross_section_Å²": {"10 eV": 0.105, "12 eV": 0.518, "15 eV": 1.49, "20 eV": 2.95, "30 eV": 4.85, "50 eV": 6.25, "70 eV": 6.47, "100 eV": 6.2, "200 eV": 4.83, "500 eV": 2.8, "1000 eV": 1.69}, "its_peak": {"eV": 68, "Å²": 6.47}, "BEB_rate_coefficient_for_Maxwellian_electrons_m³_per_s": {"kT = 2 eV": 2.6e-16, "kT = 3 eV": 1.9e-15, "kT = 5 eV": 1.1e-14, "kT = 10 eV": 5.1e-14}, "agreement": "Its first level, at 9.37 eV, is 2% below ωB97M-V's vertical ionisation energy without its spin–orbit shift. Its peak is 6% above that on Hartree–Fock's levels, and its rate at kT = 3 eV is 4% below theirs."}, "in_ωB97M-V": {"dipole_moment_D": 3.12, "mean_polarisability_Å³": 6.03}, "atoms_in_ωB97X-D3(BJ)_Å": "Te 0.000 0.000 0.000; O -1.651 -0.432 0.586", "run_times": ["ωB97X-D3(BJ) relaxations of a neutral species, with its vibrations, and its single points in four functionals and with spin–orbit coupling, and its ions at that structure, its Hartree–Fock orbitals and its dipole in small fields, in PySCF (2 atoms): 119 s on 4 vCPUs (AMD EPYC).", "ωB97X-D3(BJ) single points of a neutral and its cation, with the neutral's Hartree–Fock orbitals and G0W0 levels, in PySCF (2 atoms): 16 s on 4 vCPUs (AMD EPYC)."]}